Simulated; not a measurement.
{"subject": "A step of wet etching: the Si–Si bond of Si(OSiH₃)(SiH₃)₂–SiH₃, attacked in water by HF₂⁻, with 3 further water molecules", "context": "The cluster is a free molecule that stands for one site of silicon under its native oxide, with no lattice to hold it. The etchant is met in buffered and dilute HF. Clusters and etchants are crossed systematically, so this needn't be a workable etch, and one step's rate isn't a film's etch rate.", "cluster_smiles": "[SiH3]O[Si:1]([SiH3])([SiH3])[SiH3:2]", "etchant_smiles": "[F-:3].F", "numbered_atoms": "1 is the centre, 2 leaves it, and 3 or an atom like it attacks. Protons on N, O, S and halogens are free to move, so the names are of the starting forms.", "total_charge": -1, "method": {"search": "A learned potential (OrbMol-v2), with a correction for the solvent that we fitted to DFT, searched at random for the complexes, intermediates and saddles, with protons passing directly or by way of the other molecules. It kept only paths on which the named etchant breaks the named bond, though a water may bind the centre too, and which leave the cluster's other bonds whole. So an attack by another of the molecules, on another bond or on a capping group may be faster. Most of that search ran on a quicker network that we taught to copy the potential, which then refined the lowest. All structures are closed shells, so no path by way of radicals, or of the solid's own electrons and holes, was searched.", "structures_and_vibrations": "B3LYP-D4 in PySCF, in a C-PCM continuum of water with SMD's radii (but at least 2 Å for metals), then converged the lowest candidates, followed each saddle downhill to both its ends by relaxations in short steps, and gave the vibrations, by differences of its forces. Its basis is def2-SVP on H to F, and def2-TZVP on heavier atoms without the main groups' f functions, with diffuse functions on N, chalcogens and halogens. Every structure, vibration and energy here is from DFT or beyond. ", "energies": "Final energies are single points by PySCF, in the def2-TZVPD basis with density fitting, in SMD's continuum of water at 25 °C, with SMD18's radii for Br and I and at least 2 Å for each metal. Elements past Kr have def2's scalar-relativistic core potentials, and there is no other relativity, no spin–orbit coupling and no counterpoise correction. The second continuum is C-PCM, with 1.2 times the van der Waals radii (1.32 Å for H, and at least 2.4 Å for metals) and no surface tensions. The values in a vacuum are on the same structures. There most ions with two or more negative charges don't bind their last electrons, which only the basis holds in. CCSD(T) is a composite estimate of its basis limit in a vacuum, with ωB97M-V's solvation energy added: Hartree–Fock in quadruple zeta, MP2's correlation extrapolated from triple and quadruple zeta (both by PySCF), and Psi4's DLPNO-CCSD(T) less its local MP2 in triple zeta, with its normal cut-offs, but for a tight one on pairs and looser ones on triples. The bases are jun-cc-pV(n+d)Z for H, B to F and Al to Cl, cc-pwCVnZ for the d block, and aug-cc-pwCVnZ less its highest diffuse shell for the heavier p block, with core potentials from Cu on. The d block's outer cores and the heavier p block's d shells are correlated, and other cores are frozen. On 14 small reactions of ours, the local approximation was 0.014 eV (0.6% of their mean size) from canonical CCSD(T) on average, and at most 0.04 eV (3%), and bound every complex a little too weakly.", "charges_and_bond_orders": "Charges, Wiberg's bond orders (both in intrinsic atomic orbitals) and frontier levels are ωB97M-V's in SMD. Atoms are numbered by their lines in that point's own structure, and angles are in degrees.", "free_energies": "A free energy adds to each method's energy the zero-point and thermal terms of a rigid rotor and harmonic oscillator, with Grimme's free-rotor entropy for soft modes, at 1 mol/L. Each state is the lowest arrangement that was found for it, with no symmetry number or entropy of conformers, so values are for one bond. Changes of conformer and of hydrogen bonds, the moves of protons away from an intermediate's centre or within the reactants' and products' complexes, and a metal's uptake of water are all taken to be fast.", "barriers_and_rates": "The barrier is the largest rise in free energy along the path, from the separate reactants, their complex, or any intermediate that is reached before that rise's top. B3LYP-D4, with estimated thermal terms, judges which minima off the path are so reached. But where such a minimum seemed deep enough to raise the barrier, and its way in lay within about 30 kJ/mol of that top, ωB97M-V at 25 °C settles it for all methods. Every method's barrier is along the path that is lowest by ωB97M-V, which needn't be its own lowest. Rates are Eyring's, with no tunnelling or recrossing. The continuum is that of pure water at 25 °C at every temperature, which is a rough stand-in for a hot or concentrated bath, and its own entropy is counted in the energy. Bringing molecules together costs a gas's entropy here, so a barrier from the separate reactants probably grows too fast with temperature, by roughly 15 kJ/mol in 100 K, and these rates give no reliable activation energy."}, "known_errors": "These calculations missed their check against measurements, in every method. On 31 measured rates of molecules in water, ωB97M-V's barriers are 13 kJ/mol (17%) off on average, which is over a hundredfold in rate. It orders 49 of 53 clearly different pairs of molecules' rates rightly, but its differences are about as far off as the measured ones are large. Against 19 etch rates of Si, Ge and their compounds, each taken as one site's barrier, it's 27 kJ/mol (30%) off, and orders only 16 of 21 clear pairs rightly, so it doesn't predict selectivities. Its 22 activation energies are 30 kJ/mol (51%) too low on average. No molecule tested an oxidation, fluoride's attack on Si, or any bond of Si or Ge but Si–O, and nothing tested HfO₂, ZrO₂, a low-k film or any III–V compound but AlN. For Si–Si and Si–H bonds, ωB97M-V's barriers are 4 kJ/mol (5%) off on average against five etch rates of silicon, in baths with no oxidant. In our own tests, three new searches in place of the one, with an earlier and less thorough way of following them up, moved 102 barriers by 4 kJ/mol (6%) on average, 13 of them by over 10, and by at most 26. Converging and vibrating the structures again in a triple-zeta basis on every atom moved 21 smaller cases' barriers by 1.2 kJ/mol (1.4%) on average, and by at most 4. The forces leave out the grid's response. Adding it, on a finer grid, moved 34 structures' free energies by 0.3 kJ/mol on average (0.4% of a typical barrier), and by at most 3.", "separate_reactants": {"about": "The zero of every level is the cluster alone at 1 mol/L, and the etchant together with its waters at 1 mol/L, each in the continuum. The etchant's waters are arranged as in a further search, for forms with fewer hydrogen bonds, whose softer vibrations lower the free energy. ", "cluster": {"centre": "Si3", "centre's_charge": 0.5, "centre's_neighbours": [{"atoms": "Si3–Si6", "group": "SiH₃, which leaves", "length_ang": 2.354, "bond_order": 0.96, "charge": 0.36}, {"atoms": "Si3–O2", "group": "O(Si)", "length_ang": 1.665, "bond_order": 0.71, "charge": -1.0, "hydrogen_bonds_accepted": 0, "angle_from_the_leaving_atom": 110}, {"atoms": "Si3–Si4", "group": "SiH₃", "length_ang": 2.354, "bond_order": 0.96, "charge": 0.36, "angle_from_the_leaving_atom": 109}, {"atoms": "Si3–Si5", "group": "SiH₃", "length_ang": 2.349, "bond_order": 0.97, "charge": 0.39, "angle_from_the_leaving_atom": 110}], "highest_filled_eV": -9.349, "lowest_empty_eV": 0.7}, "etchant_with_its_waters": {"molecules": "HF₂⁻ + 3 H₂O", "highest_filled_eV": -11.33, "imaginary_modes_counted_as_real_per_cm": ["52i"]}}, "mechanism": "associative: the centre takes a new group, and the bond breaks afterwards", "lowest_path_found": [{"point": "the reactants' complex", "molecules": "Si₅H₁₂O + HF₂⁻ + 3 H₂O", "free_energy_at_25_C_kJ_per_mol": {"ωB97M-V": 41.6, "PBE0-D3(BJ)": 39.2, "r²SCAN-D4": 36.7, "LC-ωPBE-D3(BJ)": 42.7, "ωB97M-V in C-PCM": 43.9}, "energy_without_thermal_terms_by_ωB97M-V_kJ_per_mol": -29.5, "centre": "Si3", "centre's_charge": 0.47, "centre's_neighbours": [{"atoms": "Si3–Si6", "group": "SiH₃, which leaves", "length_ang": 2.349, "bond_order": 0.97, "charge": 0.39}, {"atoms": "Si3–O2", "group": "O(Si)", "length_ang": 1.68, "bond_order": 0.7, "charge": -0.99, "hydrogen_bonds_accepted": 1, "angle_from_the_leaving_atom": 109}, {"atoms": "Si3–Si4", "group": "SiH₃", "length_ang": 2.357, "bond_order": 0.96, "charge": 0.36, "angle_from_the_leaving_atom": 108}, {"atoms": "Si3–Si5", "group": "SiH₃", "length_ang": 2.356, "bond_order": 0.96, "charge": 0.37, "angle_from_the_leaving_atom": 112}], "imaginary_modes_counted_as_real_per_cm": ["20i"]}, {"point": "saddle 1", "what": "Between the two ends of its descents, Si3–F8 forms, H25 moves from F8 to O9 and H29 moves from O9 to F7.", "unstable_mode_per_cm": "156i", "that_mode_mostly_changes": ["F8–H25", "O9–H25", "F7–H29"], "free_energy_at_25_C_kJ_per_mol": {"ωB97M-V": 60.3, "PBE0-D3(BJ)": 64.4, "r²SCAN-D4": 54.0, "LC-ωPBE-D3(BJ)": 62.7, "ωB97M-V in C-PCM": 63.1}, "energy_without_thermal_terms_by_ωB97M-V_kJ_per_mol": -11.5, "centre": "Si3", "centre's_charge": 0.47, "centre's_neighbours": [{"atoms": "Si3–Si6", "group": "SiH₃, which leaves", "length_ang": 2.352, "bond_order": 0.96, "charge": 0.4}, {"atoms": "Si3–O2", "group": "O(Si)", "length_ang": 1.707, "bond_order": 0.64, "charge": -1.0, "hydrogen_bonds_accepted": 1, "angle_from_the_leaving_atom": 109}, {"atoms": "Si3–Si4", "group": "SiH₃", "length_ang": 2.348, "bond_order": 0.97, "charge": 0.39, "angle_from_the_leaving_atom": 109}, {"atoms": "Si3–Si5", "group": "SiH₃", "length_ang": 2.346, "bond_order": 0.97, "charge": 0.41, "angle_from_the_leaving_atom": 111}, {"atoms": "Si3–F8", "group": "F", "length_ang": 2.693, "bond_order": 0.07, "charge": -0.63, "hydrogen_bonds_accepted": 1, "angle_from_the_leaving_atom": 71}], "other_changing_bonds": [{"atoms": "F7–H29", "length_ang": 1.28, "bond_order": 0.29}, {"atoms": "F8–H25", "length_ang": 1.153, "bond_order": 0.39}, {"atoms": "O9–H25", "length_ang": 1.194, "bond_order": 0.44}, {"atoms": "O9–H29", "length_ang": 1.098, "bond_order": 0.55}]}, {"point": "intermediate 1", "what": "an adduct", "molecules": "Si₅H₁₂OF⁻ + HF + 3 H₂O", "free_energy_at_25_C_kJ_per_mol": {"ωB97M-V": 52.1, "PBE0-D3(BJ)": 61.4, "r²SCAN-D4": 54.3, "LC-ωPBE-D3(BJ)": 60.2, "ωB97M-V in C-PCM": 47.2}, "energy_without_thermal_terms_by_ωB97M-V_kJ_per_mol": -31.4, "centre": "Si3", "centre's_charge": 0.55, "centre's_neighbours": [{"atoms": "Si3–Si6", "group": "SiH₃, which leaves", "length_ang": 2.351, "bond_order": 0.95, "charge": 0.36}, {"atoms": "Si3–O2", "group": "O(Si)", "length_ang": 1.825, "bond_order": 0.48, "charge": -1.03, "hydrogen_bonds_accepted": 1, "angle_from_the_leaving_atom": 101}, {"atoms": "Si3–Si4", "group": "SiH₃", "length_ang": 2.351, "bond_order": 0.95, "charge": 0.36, "angle_from_the_leaving_atom": 114}, {"atoms": "Si3–Si5", "group": "SiH₃", "length_ang": 2.349, "bond_order": 0.95, "charge": 0.37, "angle_from_the_leaving_atom": 111}, {"atoms": "Si3–F8", "group": "F", "length_ang": 1.935, "bond_order": 0.31, "charge": -0.67, "hydrogen_bonds_accepted": 1, "angle_from_the_leaving_atom": 86}]}, {"point": "saddle 2", "what": "Between the two ends of its descents, Si3–Si6 breaks.", "unstable_mode_per_cm": "68i", "that_mode_mostly_changes": ["Si3–Si6"], "free_energy_at_25_C_kJ_per_mol": {"ωB97M-V": 79.4, "PBE0-D3(BJ)": 90.4, "r²SCAN-D4": 84.6, "LC-ωPBE-D3(BJ)": 101.4, "ωB97M-V in C-PCM": 77.5}, "energy_without_thermal_terms_by_ωB97M-V_kJ_per_mol": 7.5, "note": "By ωB97M-V, with the thermal terms, it lies under a neighbouring minimum, and so is no barrier from that side.", "centre": "Si3", "centre's_charge": 1.01, "centre's_neighbours": [{"atoms": "Si3–Si6", "group": "SiH₃, which leaves", "length_ang": 3.043, "bond_order": 0.27, "charge": -0.19}, {"atoms": "Si3–O2", "group": "O(Si)", "length_ang": 1.66, "bond_order": 0.7, "charge": -1.0, "hydrogen_bonds_accepted": 0, "angle_from_the_leaving_atom": 76}, {"atoms": "Si3–Si4", "group": "SiH₃", "length_ang": 2.333, "bond_order": 0.95, "charge": 0.34, "angle_from_the_leaving_atom": 81}, {"atoms": "Si3–Si5", "group": "SiH₃", "length_ang": 2.336, "bond_order": 0.94, "charge": 0.33, "angle_from_the_leaving_atom": 80}, {"atoms": "Si3–F7", "group": "F", "length_ang": 1.685, "bond_order": 0.51, "charge": -0.63, "hydrogen_bonds_accepted": 0, "angle_from_the_leaving_atom": 174}]}, {"point": "intermediate 2", "what": "an intermediate with the bond broken and a new group on the centre", "molecules": "Si₄H₉OF + SiH₃⁻ + HF + 3 H₂O", "free_energy_at_25_C_kJ_per_mol": {"ωB97M-V": 84.0, "PBE0-D3(BJ)": 92.7, "r²SCAN-D4": 85.9, "LC-ωPBE-D3(BJ)": 107.5, "ωB97M-V in C-PCM": 82.6}, "energy_without_thermal_terms_by_ωB97M-V_kJ_per_mol": 11.8, "centre": "Si3", "centre's_charge": 1.08, "centre's_neighbours": [{"atoms": "Si3–Si6", "group": "SiH₃, which leaves", "length_ang": 3.847, "bond_order": 0.03, "charge": -0.24}, {"atoms": "Si3–O2", "group": "O(Si)", "length_ang": 1.655, "bond_order": 0.73, "charge": -0.99, "hydrogen_bonds_accepted": 1, "angle_from_the_leaving_atom": 73}, {"atoms": "Si3–Si4", "group": "SiH₃", "length_ang": 2.352, "bond_order": 0.94, "charge": 0.35, "angle_from_the_leaving_atom": 72}, {"atoms": "Si3–Si5", "group": "SiH₃", "length_ang": 2.357, "bond_order": 0.93, "charge": 0.34, "angle_from_the_leaving_atom": 81}, {"atoms": "Si3–F7", "group": "F", "length_ang": 1.649, "bond_order": 0.58, "charge": -0.6, "hydrogen_bonds_accepted": 0, "angle_from_the_leaving_atom": 173}]}, {"point": "saddle 3", "what": "Between the two ends of its descents, H24 moves from F8 to O11 and H30 moves from O11 to Si6.", "unstable_mode_per_cm": "758i", "that_mode_mostly_changes": ["Si6–H30", "O11–H30", "F8–H24", "O11–H24"], "free_energy_at_25_C_kJ_per_mol": {"ωB97M-V": 82.9, "PBE0-D3(BJ)": 94.4, "r²SCAN-D4": 81.4, "LC-ωPBE-D3(BJ)": 102.6, "ωB97M-V in C-PCM": 79.1}, "energy_without_thermal_terms_by_ωB97M-V_kJ_per_mol": 24.2, "note": "By ωB97M-V, with the thermal terms, it lies under a neighbouring minimum, and so is no barrier from that side.", "centre": "Si3", "centre's_charge": 1.11, "centre's_neighbours": [{"atoms": "Si3–Si6", "group": "SiH₃, which leaves", "length_ang": 4.084, "bond_order": 0, "charge": -0.09}, {"atoms": "Si3–O2", "group": "O(Si)", "length_ang": 1.651, "bond_order": 0.72, "charge": -1.01, "hydrogen_bonds_accepted": 0, "angle_from_the_leaving_atom": 85}, {"atoms": "Si3–Si4", "group": "SiH₃", "length_ang": 2.349, "bond_order": 0.93, "charge": 0.34, "angle_from_the_leaving_atom": 71}, {"atoms": "Si3–Si5", "group": "SiH₃", "length_ang": 2.348, "bond_order": 0.93, "charge": 0.33, "angle_from_the_leaving_atom": 69}, {"atoms": "Si3–F7", "group": "F", "length_ang": 1.644, "bond_order": 0.59, "charge": -0.6, "hydrogen_bonds_accepted": 0, "angle_from_the_leaving_atom": 174}], "other_changing_bonds": [{"atoms": "Si6–H30", "length_ang": 1.976, "bond_order": 0.41}, {"atoms": "F8–H24", "length_ang": 1.173, "bond_order": 0.38}, {"atoms": "O11–H24", "length_ang": 1.178, "bond_order": 0.46}, {"atoms": "O11–H30", "length_ang": 1.131, "bond_order": 0.51}]}, {"point": "the products' complex", "molecules": "Si₄H₉OF₂⁻ + SiH₄ + 3 H₂O", "free_energy_at_25_C_kJ_per_mol": {"ωB97M-V": -82.9, "PBE0-D3(BJ)": -45.1, "r²SCAN-D4": -67.9, "LC-ωPBE-D3(BJ)": -57.5, "ωB97M-V in C-PCM": -82.0}, "energy_without_thermal_terms_by_ωB97M-V_kJ_per_mol": -157.0, "centre": "Si3", "centre's_charge": 1.16, "centre's_neighbours": [{"atoms": "Si3–Si6", "group": "SiH₄, which leaves", "length_ang": 4.296, "bond_order": 0, "charge": 0.56}, {"atoms": "Si3–O2", "group": "O(Si)", "length_ang": 1.698, "bond_order": 0.66, "charge": -0.98, "hydrogen_bonds_accepted": 1}, {"atoms": "Si3–Si4", "group": "SiH₃", "length_ang": 2.355, "bond_order": 0.91, "charge": 0.3}, {"atoms": "Si3–Si5", "group": "SiH₃", "length_ang": 2.355, "bond_order": 0.91, "charge": 0.31}, {"atoms": "Si3–F7", "group": "F", "length_ang": 1.778, "bond_order": 0.42, "charge": -0.66, "hydrogen_bonds_accepted": 0}, {"atoms": "Si3–F8", "group": "F", "length_ang": 1.776, "bond_order": 0.42, "charge": -0.64, "hydrogen_bonds_accepted": 1}]}], "barrier": {"at_25_C_kJ_per_mol": {"ωB97M-V": 84.0, "PBE0-D3(BJ)": 94.4, "r²SCAN-D4": 85.9, "LC-ωPBE-D3(BJ)": 107.5, "ωB97M-V in C-PCM": 82.6}, "range_over_the_methods_kJ_per_mol": 24.9, "that_range_as_percent_of_ωB97M-V's_barrier": 30, "by_ωB97M-V_it_runs": "from the separate reactants to intermediate 2", "its_parts_by_ωB97M-V_kJ_per_mol": {"energy_in_a_vacuum": -41.4, "the_continuum": 53.2, "zero_point_energy": 7.7, "thermal_enthalpy": -5.1, "minus_T_times_entropy": 69.5}, "the_same_rise_by_the_structures'_B3LYP-D4_kJ_per_mol": 110.1}, "rates": [{"celsius": 25, "barrier_by_ωB97M-V_kJ_per_mol": 84.0, "log10_of_the_rate_per_second_with_1_mol_per_L_of_etchant": {"ωB97M-V": -1.9, "PBE0-D3(BJ)": -3.7, "r²SCAN-D4": -2.3, "LC-ωPBE-D3(BJ)": -6.0, "ωB97M-V in C-PCM": -1.7}, "log10_of_the_dilute_rate_constant_from_the_separate_reactants_by_ωB97M-V_L_per_mol_s": -1.9}, {"celsius": 80, "barrier_by_ωB97M-V_kJ_per_mol": 95.8, "log10_of_the_rate_per_second_with_1_mol_per_L_of_etchant": {"ωB97M-V": -1.3, "PBE0-D3(BJ)": -2.9, "r²SCAN-D4": -1.6, "LC-ωPBE-D3(BJ)": -4.8, "ωB97M-V in C-PCM": -1.1}}], "another_path": {"mechanism": "associative: the centre takes a new group, and the bond breaks afterwards", "points": ["the reactants' complex", "saddle 1", "intermediate 1", {"point": "saddle 4", "what": "Between the two ends of its descents, Si3–F7 forms, Si3–Si6 breaks, H24 moves from F7 to O10 and H28 moves from O10 to Si6.", "unstable_mode_per_cm": "506i", "that_mode_mostly_changes": ["Si6–H28", "O10–H28", "O10–H24", "F7–H24"], "free_energy_at_25_C_kJ_per_mol": {"ωB97M-V": 85.2, "PBE0-D3(BJ)": 98.2, "r²SCAN-D4": 84.3, "LC-ωPBE-D3(BJ)": 105.0, "ωB97M-V in C-PCM": 90.1}, "energy_without_thermal_terms_by_ωB97M-V_kJ_per_mol": 35.9, "centre": "Si3", "centre's_charge": 1.1, "centre's_neighbours": [{"atoms": "Si3–Si6", "group": "SiH₃, which leaves", "length_ang": 3.915, "bond_order": 0, "charge": -0.15}, {"atoms": "Si3–O2", "group": "O(Si)", "length_ang": 1.638, "bond_order": 0.75, "charge": -1.0, "hydrogen_bonds_accepted": 0, "angle_from_the_leaving_atom": 66}, {"atoms": "Si3–Si4", "group": "SiH₃", "length_ang": 2.354, "bond_order": 0.94, "charge": 0.36, "angle_from_the_leaving_atom": 81}, {"atoms": "Si3–Si5", "group": "SiH₃", "length_ang": 2.358, "bond_order": 0.93, "charge": 0.34, "angle_from_the_leaving_atom": 80}, {"atoms": "Si3–F7", "group": "FH", "length_ang": 3.329, "bond_order": 0, "charge": -0.6, "hydrogen_bonds_accepted": 1, "angle_from_the_leaving_atom": 79}, {"atoms": "Si3–F8", "group": "F", "length_ang": 1.652, "bond_order": 0.59, "charge": -0.59, "hydrogen_bonds_accepted": 0, "angle_from_the_leaving_atom": 172}], "other_changing_bonds": [{"atoms": "Si6–H28", "length_ang": 2.006, "bond_order": 0.39}, {"atoms": "F7–H24", "length_ang": 1.106, "bond_order": 0.44}, {"atoms": "O10–H24", "length_ang": 1.247, "bond_order": 0.39}, {"atoms": "O10–H28", "length_ang": 1.118, "bond_order": 0.53}], "other_imaginary_modes_counted_as_real_per_cm": ["19i"]}, "the products' complex"], "barrier_at_25_C_kJ_per_mol": {"ωB97M-V": 85.2, "PBE0-D3(BJ)": 98.2, "r²SCAN-D4": 84.3, "LC-ωPBE-D3(BJ)": 105.0, "ωB97M-V in C-PCM": 90.1}}, "net_reaction": {"about": "That bond's reaction with the neutral reagent, between separate molecules in the continuum with no explicit water, each at 1 mol/L but for water, which is pure. Against eight measured equilibria, ωB97M-V's net reactions are 28 kJ/mol (109%) too favourable for the four in which HF replaces a borate's OH, and 6 (47%) off on average for the rest. Against the NBS tables (Wagman et al., J. Phys. Chem. Ref. Data 11, Suppl. 2, 1982), ωB97M-V in SMD hydrates a lone HF 14 kJ/mol (43%) too weakly, and a water 4 kJ/mol (16%) too strongly, which by itself makes the side with HF too high.", "smiles": "F + [SiH3]O[Si]([SiH3])([SiH3])[SiH3] >> F[Si]([SiH3])([SiH3])O[SiH3] + [SiH4]", "free_energy_at_25_C_kJ_per_mol": {"ωB97M-V": -131.6, "PBE0-D3(BJ)": -106.4, "r²SCAN-D4": -124.8, "LC-ωPBE-D3(BJ)": -114.4, "CCSD(T)": -124.7, "ωB97M-V in C-PCM": -133.0}, "energy_without_thermal_terms_by_ωB97M-V_kJ_per_mol": -123.9}, "other_saddles_or_held_points": {"about": "These are the structures' own B3LYP-D4 energies, with no thermal terms, above the reactants' complex. None is on the paths above.", "list": [{"between": ["the reactants' complex", "intermediate 2"], "is_a_saddle": false, "energy_kJ_per_mol": 86.8, "changing_bonds_ang": ["Si–Si 3.82"]}, {"between": ["the reactants' complex", "the products' complex"], "is_a_saddle": true, "energy_kJ_per_mol": 108.4, "changing_bonds_ang": ["Si–Si 2.96", "Si–H 2.46", "F–H 0.95"]}]}, "starts_in_the_search": 25007, "series": ["Si–SiH₃, with SiH₃ or OSiH₃ on the centre, in which what changes is the number of OSiH₃ groups on the centre", "Si(OSiH₃)(SiH₃)₂–SiH₃ with each etchant"], "structures_ang": {"the separate cluster": ["Si -1.053 0.583 2.616", "O -0.591 -0.292 1.300", "Si 0.070 -0.234 -0.226", "Si 2.271 0.591 -0.116", "Si 0.070 -2.420 -1.088", "Si -1.213 1.175 -1.609", "H 0.110 1.326 3.163", "H -1.571 -0.360 3.632", "H -2.113 1.548 2.233", "H 2.855 0.616 -1.483", "H 2.290 1.974 0.434", "H 3.120 -0.270 0.751", "H -1.315 -2.955 -1.170", "H 0.876 -3.326 -0.227", "H 0.660 -2.408 -2.453", "H -2.615 0.690 -1.710", "H -0.616 1.198 -2.971", "H -1.234 2.564 -1.076"], "the reactants' complex": ["Si 0.504 -0.010 2.253", "O -0.195 -0.430 0.807", "Si 0.042 -1.606 -0.369", "Si 0.512 -3.674 0.659", "Si 1.888 -1.040 -1.720", "Si -1.919 -1.838 -1.642", "F 0.446 3.857 1.598", "F -1.815 3.545 1.624", "O -2.310 1.382 0.122", "O -0.580 2.082 -1.999", "O 1.672 2.654 -0.428", "H 1.815 0.635 2.011", "H -0.417 0.924 2.933", "H 0.699 -1.235 3.066", "H -0.549 -4.043 1.634", "H 0.576 -4.715 -0.401", "H 1.817 -3.642 1.371", "H 2.440 -2.284 -2.321", "H 1.536 -0.101 -2.814", "H 2.939 -0.415 -0.872", "H -2.202 -0.636 -2.465", "H -1.723 -3.002 -2.547", "H -3.085 -2.107 -0.760", "H -0.689 3.703 1.616", "H -2.178 2.174 0.696", "H -1.663 0.732 0.454", "H 0.238 2.238 -1.477", "H -1.249 1.846 -1.319", "H 1.250 3.081 0.359", "H 2.199 1.925 -0.068"], "saddle 1": ["Si -3.268 -0.427 1.549", "O -1.870 0.040 0.807", "Si -0.233 -0.434 0.694", "Si -0.164 -1.328 -1.476", "Si 0.979 1.497 1.248", "Si 0.155 -2.155 2.248", "F 2.209 1.033 -2.618", "F 2.394 -1.026 0.736", "O 3.558 -0.269 -1.155", "O 0.329 2.860 -2.247", "O -2.165 2.086 -1.118", "H -3.147 -0.274 3.019", "H -4.349 0.448 1.040", "H -3.577 -1.843 1.232", "H 1.135 -1.928 -1.860", "H -1.187 -2.414 -1.492", "H -0.573 -0.336 -2.504", "H 1.597 1.328 2.591", "H 2.044 1.851 0.282", "H 0.044 2.655 1.340", "H 0.713 -3.366 1.591", "H -1.133 -2.561 2.886", "H 1.070 -1.736 3.341", "H 0.982 2.123 -2.336", "H 2.959 -0.665 -0.201", "H 3.866 -1.039 -1.659", "H -0.477 2.478 -1.841", "H -2.685 1.693 -1.835", "H 2.923 0.323 -1.828", "H -2.128 1.386 -0.433"], "intermediate 1": ["Si 3.310 0.386 0.243", "O 1.803 -0.171 -0.060", "Si 0.294 -0.471 0.920", "Si -0.382 1.781 0.901", "Si -0.178 -2.306 -0.468", "Si 1.234 -1.170 2.959", "F -3.018 2.720 -2.821", "F -1.415 -0.733 1.790", "O -3.229 -0.481 -0.150", "O 0.655 0.797 -2.383", "O -2.078 0.526 -2.421", "H 3.779 1.180 -0.923", "H 4.270 -0.727 0.466", "H 3.328 1.259 1.449", "H -1.668 2.021 0.193", "H 0.631 2.690 0.292", "H -0.586 2.246 2.305", "H -0.282 -1.954 -1.911", "H -1.405 -3.069 -0.109", "H 0.968 -3.257 -0.357", "H 0.862 -0.260 4.080", "H 0.733 -2.526 3.323", "H 2.724 -1.252 2.943", "H -2.619 1.803 -2.639", "H -2.621 -0.606 0.619", "H -3.609 -1.356 -0.317", "H 0.884 1.737 -2.425", "H 1.138 0.453 -1.593", "H -2.428 0.149 -1.573", "H -1.093 0.591 -2.333"], "saddle 2": ["Si -3.716 2.308 0.650", "O -2.488 1.654 -0.215", "Si -1.550 0.320 -0.526", "Si 0.382 0.889 -1.704", "Si -1.607 -1.324 1.133", "Si -0.056 1.784 1.685", "F -2.510 -0.365 -1.729", "F -0.057 -2.568 -1.562", "O 3.768 -1.596 -2.581", "O 2.385 -0.751 1.384", "O 2.168 -2.604 -0.600", "H -3.324 3.657 1.119", "H -4.913 2.431 -0.220", "H -4.057 1.454 1.814", "H 0.314 0.473 -3.140", "H 1.597 0.267 -1.128", "H 0.564 2.366 -1.706", "H -2.448 -2.499 0.743", "H -2.204 -0.789 2.387", "H -0.252 -1.836 1.445", "H 0.103 3.189 1.137", "H 1.066 1.815 2.717", "H -1.226 2.025 2.621", "H 0.870 -2.573 -1.150", "H 4.711 -1.563 -2.355", "H 3.510 -0.665 -2.683", "H 1.613 -0.149 1.344", "H 2.345 -1.136 2.273", "H 2.229 -1.950 0.144", "H 2.785 -2.260 -1.294"], "intermediate 2": ["Si -0.208 2.821 -0.630", "O -0.893 1.457 0.031", "Si -1.976 0.272 -0.372", "Si -1.293 -1.856 0.363", "Si -2.694 0.462 -2.608", "Si 1.328 -0.618 -2.131", "F -3.292 0.646 0.549", "F 3.034 -2.003 1.920", "O 0.889 -1.445 3.555", "O 2.821 0.051 0.742", "O 0.841 1.038 2.318", "H 0.675 3.404 0.402", "H 0.570 2.467 -1.837", "H -1.282 3.776 -0.991", "H 0.170 -1.929 0.577", "H -1.986 -2.209 1.632", "H -1.689 -2.843 -0.674", "H -2.620 -0.857 -3.284", "H -4.105 0.938 -2.658", "H -1.850 1.443 -3.338", "H 1.340 0.051 -3.504", "H 1.237 -2.058 -2.634", "H -0.183 -0.456 -1.890", "H 2.958 -1.095 1.361", "H 1.672 -1.750 3.046", "H 1.194 -1.390 4.473", "H 2.421 -0.121 -0.177", "H 2.106 0.513 1.261", "H 0.724 0.185 2.799", "H 0.090 1.106 1.700"], "saddle 3": ["Si 2.346 -3.002 1.400", "O 2.069 -2.326 -0.073", "Si 1.272 -1.190 -0.968", "Si 1.974 0.962 -0.343", "Si -1.027 -1.668 -1.011", "Si -0.488 -0.159 2.569", "F 1.876 -1.492 -2.467", "F -3.048 2.537 0.186", "O 0.040 0.772 -2.762", "O -2.353 2.042 -2.311", "O -1.348 2.724 1.799", "H 1.101 -3.586 1.950", "H 3.348 -4.078 1.206", "H 2.885 -1.993 2.342", "H 0.828 1.876 -0.125", "H 2.855 1.541 -1.395", "H 2.763 0.899 0.918", "H -1.481 -1.978 -2.394", "H -1.321 -2.856 -0.164", "H -1.817 -0.523 -0.496", "H 0.421 -0.478 3.740", "H 0.329 -0.810 1.465", "H -1.524 -1.252 2.752", "H -2.191 2.631 0.981", "H -0.818 1.229 -2.586", "H -0.112 0.261 -3.570", "H -2.601 2.237 -1.372", "H -2.378 2.900 -2.761", "H -0.559 3.095 1.368", "H -1.042 1.683 2.120"], "the products' complex": ["Si -1.342 0.731 2.394", "O -0.309 0.172 1.228", "Si 1.304 0.595 0.907", "Si 1.726 2.292 -0.670", "Si 2.967 -0.583 2.088", "Si -2.233 1.118 -1.474", "F 1.235 1.869 2.145", "F 1.381 -0.680 -0.327", "O -1.384 -2.726 -2.371", "O -1.076 -2.375 0.331", "O 0.992 -1.356 -2.964", "H -1.626 2.177 2.255", "H -0.824 0.455 3.756", "H -2.607 -0.020 2.206", "H 2.987 3.010 -0.317", "H 0.643 3.318 -0.650", "H 1.874 1.836 -2.080", "H 2.573 -2.010 2.280", "H 4.244 -0.603 1.315", "H 3.293 -0.035 3.436", "H -3.038 1.577 -2.634", "H -2.240 2.176 -0.435", "H -0.847 0.858 -1.919", "H -0.760 -1.477 0.581", "H -2.181 -2.255 -2.656", "H -2.835 -0.120 -0.927", "H -1.334 -2.576 -1.393", "H -1.910 -2.486 0.811", "H 0.143 -1.841 -2.858", "H 1.181 -1.040 -2.059"], "saddle 4": ["Si 0.144 2.705 2.802", "O -0.229 1.227 2.175", "Si 0.187 -0.252 1.607", "Si -1.737 -1.214 0.652", "Si 2.340 -0.169 0.647", "Si -0.466 2.379 -1.218", "F 0.681 -2.081 -1.131", "F 0.431 -1.178 2.953", "O 1.199 -4.116 0.624", "O 0.116 -0.349 -2.620", "O -2.394 -1.031 -3.707", "H -0.878 3.680 2.363", "H 1.490 3.134 2.358", "H 0.127 2.604 4.282", "H -2.877 -0.786 1.514", "H -1.656 -2.695 0.711", "H -2.019 -0.779 -0.732", "H 3.128 0.767 1.500", "H 2.987 -1.502 0.730", "H 2.383 0.333 -0.743", "H -0.644 3.543 -2.180", "H 0.520 3.021 -0.260", "H -1.738 2.550 -0.408", "H 0.436 -1.265 -1.836", "H 1.011 -3.376 0.011", "H 1.133 -3.720 1.506", "H 0.845 -0.176 -3.239", "H -0.065 0.614 -2.083", "H -1.507 -0.791 -3.360", "H -2.950 -1.079 -2.915"]}, "run_times": ["search by a learned potential (OrbMol-v2) plus a model of solvation, 3 runs (30 atoms): 688 to 980 s each on 32 vCPUs (AMD EPYC, Intel Xeon).", "convergence of saddles, with the descents to their ends, by B3LYP-D4 in C-PCM water, in PySCF, 13 runs (30 atoms): 716 to 2,931 s each on 16 vCPUs (AMD EPYC, Intel Xeon).", "relaxation of the lowest candidates by B3LYP-D4 in C-PCM water, in PySCF, 6 runs (30 atoms): 453 to 1,599 s each on 16 vCPUs (AMD EPYC, Intel Xeon).", "vibrations by B3LYP-D4 in C-PCM water, in PySCF, 8 runs (30 atoms): 700 to 952 s each on 32 vCPUs (AMD EPYC, Intel Xeon).", "def2-TZVPD single points in PySCF, in four functionals in SMD water, and in ωB97M-V also in C-PCM and a vacuum, 13 runs (30 atoms): 414 to 791 s each on 8 vCPUs (AMD EPYC, Intel Xeon).", "search by a learned potential (OrbMol-v2) plus a model of solvation, 3 runs (12 to 18 atoms): 147 to 333 s each on 16 vCPUs (AMD EPYC).", "relaxation of the lowest candidates by B3LYP-D4 in C-PCM water, in PySCF (18 atoms): 213 s on 8 vCPUs (AMD EPYC).", "vibrations by B3LYP-D4 in C-PCM water, in PySCF, 2 runs (15 to 18 atoms): 118 to 272 s each on 16 vCPUs (AMD EPYC).", "relaxation of the lowest candidates by B3LYP-D4 in C-PCM water, in PySCF, 4 runs (2 to 15 atoms): 12 to 177 s each on 4 vCPUs (AMD EPYC).", "vibrations by B3LYP-D4 in C-PCM water, in PySCF, 3 runs (2 to 12 atoms): 7 to 189 s each on 4 vCPUs (AMD EPYC).", "search by a learned potential (OrbMol-v2) plus a model of solvation, 2 runs (2 to 5 atoms): 11 to 16 s each on 4 vCPUs (AMD EPYC).", "def2-TZVPD single points in PySCF, in four functionals in SMD water, and in ωB97M-V also in C-PCM and a vacuum, 5 runs (2 to 18 atoms): 11 to 194 s each on 4 vCPUs (AMD EPYC, Intel Xeon)."]}